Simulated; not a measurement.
{"formula": "Am3Si4", "space_group": "Immm", "property": "magnetic ground state among collinear orders", "method": {"name": "r²SCAN", "program": "dft", "known_error": "On compounds of Ce, Yb and the actinides in our tests, it told rightly whether a magnet has a net moment or is an antiferromagnet in 29 of 41, and gave moments to 30 of 43 that have no magnetic order."}, "notes": ["The moments are spins alone, and a site's is that within a sphere whose radius is about 0.4 of its atom's shortest bond.", "A label such as Am1 counts that element's sites, in the structure's order.", "The values with spin–orbit coupling rest on a further run, with no atom moved and the spins started along c. All the others leave it out.", "The polarisation is averaged over about 0.1 eV.", "Rough estimates, from structures that learned potentials relaxed, put some other structures of this formula higher, and DFT didn't calculate them.", "Nearly all the compounds of Am from which the hull is built are copies of like elements' compounds, so a missing competing phase is likelier than usual.", "A partly filled 5f shell has several states in r²SCAN, and a calculation can end in one that is up to 0.1 eV per atom above the lowest, with another gap and another ranking of the magnetic orders. In our tests, r²SCAN's volumes for metals with moments on americium ran from 4 to 15% too large. In our tests against measurement, r²SCAN bound trivalent americium too weakly, by about 0.8 eV for each Am atom, and tetravalent by 0.4. So it can make americium divalent where it really isn't.", "The moments on americium are the spins alone, without the orbital moment. In trivalent americium, the usual kind, the orbital moment cancels the spin, so americium may really have no moment.", "The fillings of the 5f orbitals in these states weren't compared, so some of the difference between them may not be a coupling of the spins.", "DFT can miss strong correlation in the 5f bands of americium, so the real states at the Fermi level may be quite different.", "r²SCAN can give a metal moments that are too large, or that the real one lacks, and can choose the wrong order."], "caution": "Some of these results are doubtful; see the notes after them.", "values": {"magnetic_order": "ferrimagnetic", "kind_of_order_is_decided_in_this_method": true, "net_moment_μB_per_formula_unit": 7.83, "magnetisation_T": 0.6, "site_moments_μB": {"Am1": -6.35, "Am2": 6.46, "Si1": 0.03}, "spin_polarisation_at_fermi_level_percent": 41, "with_spin_orbit": {"sizes_of_spin_moments_μB": {"Am": 6.18}, "net_spin_moment_μB_per_formula_unit": 7.51}, "without_it_on_the_same_k_points": {"sizes_of_spin_moments_μB": {"Am": {"from": 6.35, "to": 6.45}}, "net_spin_moment_μB_per_formula_unit": 7.81}, "list_of_orders": [{"order": "the ground state's order (spins opposed in none of the Am2–Am2 pairs at 3.70 Å, all of the Am1–Am2 pairs at 3.90 Å and none of the Am1–Am1 pairs at 4.33 Å)", "energy_meV_per_magnetic_atom": -43}, {"order": "parallel spins", "energy_meV_per_magnetic_atom": 0}, {"order": "spins opposed in half of the Am2–Am2 pairs at 3.70 Å, all of the Am1–Am2 pairs at 3.90 Å and all of the Am1–Am1 pairs at 4.33 Å", "energy_meV_per_magnetic_atom": 10.5}, {"order": "spins opposed in all of the Am2–Am2 pairs at 3.70 Å, all of the Am1–Am2 pairs at 3.90 Å and none of the Am1–Am1 pairs at 4.33 Å", "energy_meV_per_magnetic_atom": 26}]}, "structure": {"cell": {"a": 3.92, "b": 4.325, "c": 18.033}, "sites": [["Am", "2a", 0, 0, 0], ["Am", "4j", 0.5, 0, 0.1871], ["Si", "4i", 0, 0, 0.4352], ["Si", "4j", 0.5, 0, 0.3617]], "relaxed_in": "r²SCAN", "starting_structure": "a guess, made by putting other elements into another crystal's structure, with its cell estimated from like compounds, by learned potentials and a fit to DFT's volumes"}, "ground_state": {"method": "r²SCAN", "program": "dft", "energy_above_hull_meV_per_atom": 0}, "notes_on_the_results": {"notes": ["By their coarse meshes of k-points, the list's energies can be several meV off.", "Spins are parallel out to 3.70 Å, and opposed in all of the Am1–Am2 pairs at 3.90 Å and in none of the Am1–Am1 pairs at 3.92 Å.", "This is the lowest state found from 11 collinear starts. The list's distances and energies, per Am, are from rougher runs with fewer k-points, on the structure relaxed from parallel spins. With the two compared states relaxed and with the full k-points, this state lies 44 meV per Am below parallel spins. The list leaves out further states, from +13.3 up.", "Spin–orbit coupling takes the ground state's density of states at the Fermi level from 0.60 to 1.00 per eV per atom. So large a change may come from a sharp peak, and is then unreliable."]}}